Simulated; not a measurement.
{"formula": "Tl5SbSe6", "space_group": "C2/m", "property": "plasma frequency and Fermi velocity", "method": {"name": "r²SCAN+rVV10", "program": "The DFT code and BoltzTraP2 26.3.1", "known_error": "In our tests on 28 metals, its plasma frequencies missed the measured ones by 13% in the median and were mostly too high, most of all in the magnets Fe and FeSn, at 1.7 and 2.6 times the measured."}, "notes": ["BoltzTraP2 interpolated the bands from 504 irreducible k-points. The sums over the Fermi surface are at 300 K, without spin–orbit coupling. The plasma frequency is Drude's, unscreened. All electrons are taken to have one mean free path λ, which isn't calculated. Correlations that make electrons heavier are left out."], "values": {"plasma_frequency_eV": 1.61, "rms_fermi_velocity_1e5_m_per_s": 3.84, "resistivity_times_mean_free_path_1e-16_ohm_m2": 77.3, "lowest_plasma_frequency_eV": 1.33, "highest_plasma_frequency_eV": 1.94, "resistivity_times_mean_free_path_along_best_axis_1e-16_ohm_m2": 56.7, "resistivity_times_mean_free_path_along_worst_axis_1e-16_ohm_m2": 103}, "structure": {"cell": {"a": 7.19, "b": 12.465, "c": 7.76, "beta": 108.12}, "sites": [["Tl", "2a", 0, 0, 0], ["Tl", "4g", 0, 0.3327, 0], ["Tl", "4h", 0, 0.1664, 0.5], ["Sb", "2d", 0, 0.5, 0.5], ["Se", "4i", 0.2423, 0, 0.7194], ["Se", "8j", 0.2386, 0.3343, 0.7191]], "relaxed_in": "r²SCAN+rVV10", "starting_structure": "a calculated one from the Alexandria database"}, "ground_state": {"method": "r²SCAN+rVV10", "program": "dft", "energy_above_hull_meV_per_atom": 30, "magnetic_order": "none"}, "notes_on_the_results": {"notes": ["The plasma frequency is 1.94 eV normal to the ab plane, 1.50 along a and 1.33 along b, with a root mean square of 1.61. On their own k-mesh, these sums have 0.18 states per eV and atom at the Fermi level.", "The resistivity times λ is 56.7 × 10⁻¹⁶ Ω m² at 3° from the normal to the ab plane, 87.1 at 3° from a and 103 along b, with a harmonic mean of 77.3."]}, "run_times": {"this_property": ["r²SCAN+rVV10 single point with band energies, 5 runs (12 atoms, 180 k-points): from 17 s (bands at 77 k-points) to 71 s (bands at 320 k-points) on 16 vCPUs (Intel Xeon), summing to 3.8 min.", "BoltzTraP2, band interpolation and Boltzmann transport, 3 runs (12 atoms, 5 bands): from 2 s (77 irreducible k-points) to 3 s (504 irreducible k-points) on 4 vCPUs (Intel Xeon), summing to 7 s.", "Together these used 61 vCPU-minutes."]}}